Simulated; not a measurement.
{"formula": "As2Se3", "space_group": "P2_1/c", "property": "a dopant's or impurity's charge states, levels and formation energy", "of": {"defect": "Zn on As's site", "site": ["As", "4e", 0.3747, 0.1973, 0.7645]}, "series": ["Guests on As's site in As2Se3 (P2_1/c)", "Zn on As's site in different crystals"], "results": {"r²SCAN+rVV10": {"method": {"name": "r²SCAN+rVV10 supercell at one k-point, searched from several starting structures in PBEsol, corrected for its size, and set against HSE06's band edges, with the energies of the states that are stable or nearly so from a larger supercell of 120 atoms at four k-points", "program": "VASP 6.6.1 for the supercells and the alignment of the band edges, and our DFT code for the host's permittivities, gap in HSE06 and competing phases, with our own scripts for the search, the relaxations and the size correction", "known_error": "As it's run here, 23 levels of single acceptors were 0.20 eV from measured ones on average, or 48% of their mean depth, and mostly too deep. It gave no value for 1 more, which may be the harder ones. The tests of the method as it's run here weren't blind: the calculation, and our rules for which values count, were refined after results on those cases had been seen, though nothing was fitted to them. With earlier builds and no larger supercell, a blind test missed our pass mark on 15 acceptors, whose depths were 0.20 eV from measured ones on average (75% of the mean depth), and mostly too large. Formation energies were checked only for 8 interstitial 3d metals in Si, and were 0.43 eV (16%) from measured ones on average, and mostly too low.", "formation_energies": "They are VASP's, all lowered by 0.01 eV, which is our DFT code's difference from it on single points at a charge of −1, each with its own elements. That is because VASP's PAW files here are lighter."}, "values": {"host_band_gap_in_HSE06_eV": 2.0, "stable_charges": [3, 1, -1], "further_charges_may_be_stable": true, "transition_levels": [{"charges": "+3/+1", "below_conduction_band_eV": 1.81}, {"charges": "+1/-1", "above_valence_band_eV": 0.45, "below_conduction_band_eV": 1.55}], "formation_energy_with_fermi_level_at_valence_band_top_eV": {"+3": 0.66, "+1": 1.04, "-1": 1.94}, "formation_energy_with_fermi_level_in_mid_gap_eV": 0.94, "growth_for_these_energies": {"favours_the_defect": "most", "chemical_potentials_from_elements_at_0_K_eV": {"Zn": -1.66, "As": -0.34}, "in_equilibrium_with": ["elemental Se", "solid ZnSe from the Materials Project"]}}, "bader_charges": {"method": "Bader's partition of r²SCAN+rVV10's density in our DFT code, on VASP's structures and spins, in units of e. They are usually much smaller than formal charges.", "by_the_cell's_charge": {"+3": {"guest": 0.83, "atom_that_it_replaces": 0.55, "nearest_neighbours": [{"element": "Se", "count": 4, "mean_charge": -0.32, "in_the_perfect_crystal": -0.36}]}, "+1": {"guest": 0.81, "atom_that_it_replaces": 0.55, "nearest_neighbours": [{"element": "Se", "count": 4, "mean_charge": -0.38, "in_the_perfect_crystal": -0.36}]}, "−1": {"guest": 0.78, "atom_that_it_replaces": 0.55, "nearest_neighbours": [{"element": "Se", "count": 4, "mean_charge": -0.52, "in_the_perfect_crystal": -0.35}]}}}, "second_code": {"method": "Our DFT code repeated the stable states in r²SCAN+rVV10 as single points on VASP's structures and spins, with its own PAW files and its own energies of the elements. It then searched each for a lower electronic state, with the spin free and the atoms held. The structures, the band edges, any change in a larger supercell and any hydrogen-like estimate are taken from the first calculation, so those aren't checked.", "levels_above_valence_band": {"(+1/−1)": {"VASP_eV": 0.45, "dft_eV": 0.46, "difference_as_percent_of_the_gap": 0.3}}, "formation_energy_from_the_elements_in_mid_gap": {"VASP_eV": -0.36, "dft_eV": -0.37, "difference_as_percent": -1.4}, "search_by_charge": {"+3": "It found no state more than 0.05 eV lower.", "+1": "It found no state more than 0.05 eV lower.", "−1": "It found no state more than 0.05 eV lower."}}}, "HSE06": {"method": {"name": "HSE06 supercell at one k-point, with the atoms relaxed from where r²SCAN+rVV10 left them after a search in PBEsol, and corrected for its size, with r²SCAN+rVV10's changes of energy in a larger supercell of 120 atoms at four k-points", "program": "Our DFT code, after the semilocal runs in VASP 6.6.1, with our own scripts for the search, the relaxations and the size correction", "known_error": "As it's run here, 22 levels of single acceptors were 0.12 eV from measured ones on average, or 29% of their mean depth. It gave no value for 2 more, which may be the harder ones. The tests of the method as it's run here weren't blind: the calculation, and our rules for which values count, were refined after results on those cases had been seen, though nothing was fitted to them."}, "values": {"host_band_gap_eV": 2.04, "stable_charges": null, "transition_levels": [{"charges": "+3/+1", "above_valence_band_eV": null, "below_conduction_band_eV": null}, {"charges": "+1/-1", "above_valence_band_eV": 0.58, "below_conduction_band_eV": 1.45}]}}, "DD-RSH-CAM": {"method": {"name": "DD-RSH-CAM supercell at one k-point, with the atoms relaxed from where r²SCAN+rVV10 left them after a search in PBEsol, and corrected for its size, with r²SCAN+rVV10's changes of energy in a larger supercell of 120 atoms at four k-points", "program": "Our DFT code, after the semilocal runs in VASP 6.6.1, with our own scripts for the search, the relaxations and the size correction", "known_error": "As it's run here, 20 levels of single acceptors were 0.53 eV from measured ones on average, or 122% of their mean depth, and mostly too deep. We count that as a miss. It gave no value for 4 more, which may be the harder ones. The tests of the method as it's run here weren't blind: the calculation, and our rules for which values count, were refined after results on those cases had been seen, though nothing was fitted to them."}, "values": {"host_band_gap_eV": 2.16, "stable_charges": null, "transition_levels": [{"charges": "+3/+1", "above_valence_band_eV": null, "below_conduction_band_eV": null}, {"charges": "+1/-1", "above_valence_band_eV": 0.65, "below_conduction_band_eV": 1.5}]}}}, "formation_energy_from_the_elements_in_mid_gap": {"about": "The guest comes from its element at 0 K, and any atom that it replaces returns to its own, so no compound limits their chemical potentials. The Fermi level is in the middle of HSE06's gap, and each method has its own lowest charge there. The elements have r²SCAN's structures and magnetic orders in each method, but for weak moments and moves worth under 0.05 eV, and any change that r²SCAN found in a larger supercell is added in each. Unless it's noted otherwise, the r²SCAN and rev-vdW-DF2 values are VASP's, shifted by our DFT code's difference from it on single points in r²SCAN. The HSE06 value comes from the same code and supercells as its levels, with no dispersion forces. The rev-vdW-DF2 value comes from single points in VASP on r²SCAN's structures and spins, at each charge within 0.5 eV of the lowest in r²SCAN. HSE06's and rev-vdW-DF2's formation energies haven't been checked against measurements.", "r²SCAN+rVV10": {"program": "VASP, shifted towards our DFT code", "charge": -1, "energy_eV": -0.37}, "HSE06": {"no_value": "It isn't settled in this method."}, "rev-vdW-DF2": {"program": "VASP, shifted towards our DFT code", "charge": -1, "energy_eV": -0.15}, "agreement": {"on_the_sign": "they agree", "spread_eV": 0.22, "spread_as_percent_of_the_mean_size": 85}}, "explaining_quantities": {"about": "These are for the first supercell, and the charges that came out stable, except those whose energy is only an estimate. Each functional relaxes from the last one's structure, and stops once it's predicted to gain under 8 meV more (16 in r²SCAN, after its first step), so distances may be a few hundredths of an Å off its own minimum, or still the last one's. One k-point can split bonds that should be equal, by as much as 6% for a soft centre in a narrow gap, and so a splitting of that size doesn't show a real distortion. A guest's move off its site may be false too. Orbitals are Kohn–Sham ones at the supercell's one k-point, which misses the band edges, and count from that functional's own valence-band top with no correction for the cell's charge, so they aren't transition levels. The nearest atoms needn't all be bonded.", "host_band_edges_on_r²SCAN+rVV10's_structure_with_the_mean_potentials_aligned": {"r²SCAN+rVV10": {"valence_band_top_eV": 0.0, "conduction_band_bottom_eV": 1.48}, "HSE06": {"valence_band_top_eV": -0.25, "conduction_band_bottom_eV": 1.75}}, "host_static_permittivity_in_r²SCAN_principal_values": [7.4, 14.9], "r²SCAN+rVV10": {"moments_and_shares": "within VASP's atomic spheres", "nearest_atoms_of_the_replaced_atom_Å": {"Se": [2.41, 2.42, 2.44]}, "by_charge": {"+3": {"nearest_atoms_Å": {"Se": [2.46, 2.48, 2.51, 2.52]}, "guest_off_its_site_Å": 2.34, "largest_move_of_a_host_atom_Å": 2.21, "the_cell's_moment_μB": 0, "highest_filled_orbital": {"eV": -0.14, "percent_on_the_guest": 0}, "lowest_empty_orbital": {"eV": 1.26, "percent_on_the_guest": 0}}, "+1": {"nearest_atoms_Å": {"Se": [2.38, 2.49, 2.57]}, "guest_off_its_site_Å": 1.25, "largest_move_of_a_host_atom_Å": 0.97, "the_cell's_moment_μB": 0, "highest_filled_orbital": {"eV": -0.06, "percent_on_the_guest": 1}, "lowest_empty_orbital": {"eV": 1.47, "percent_on_the_guest": 1}}, "-1": {"nearest_atoms_Å": {"Se": [2.41, 2.44, 2.7]}, "guest_off_its_site_Å": 0.57, "largest_move_of_a_host_atom_Å": 0.89, "the_cell's_moment_μB": 0, "highest_filled_orbital": {"eV": 0.01, "percent_on_the_guest": 4}, "lowest_empty_orbital": {"eV": 1.59, "percent_on_the_guest": 0}}}}, "HSE06": {"moments_and_shares": "Hirshfeld's and Voronoi's, in our DFT code", "nearest_atoms_of_the_replaced_atom_Å": {"Se": [2.41, 2.43]}, "by_charge": {"+3": {"is_settled": false, "nearest_atoms_Å": {"Se": [2.48, 2.51, 2.52]}, "guest_off_its_site_Å": 2.35, "largest_move_of_a_host_atom_Å": 2.21, "the_cell's_moment_μB": 0, "highest_filled_orbital": {"eV": -0.17, "percent_on_the_guest": 0}, "lowest_empty_orbital": {"eV": 1.81, "percent_on_the_guest": 1}}, "+1": {"is_settled": false, "nearest_atoms_Å": {"Se": [2.37, 2.51, 2.57, 2.61]}, "guest_off_its_site_Å": 1.26, "largest_move_of_a_host_atom_Å": 0.97, "the_cell's_moment_μB": 0, "highest_filled_orbital": {"eV": -0.07, "percent_on_the_guest": 2}, "lowest_empty_orbital": {"eV": 2.04, "percent_on_the_guest": 1}}, "-1": {"is_settled": false, "nearest_atoms_Å": {"Se": [2.41, 2.42, 2.45, 2.72]}, "guest_off_its_site_Å": 0.57, "largest_move_of_a_host_atom_Å": 0.84, "the_cell's_moment_μB": 0, "highest_filled_orbital": {"eV": 0.02, "percent_on_the_guest": 3}, "lowest_empty_orbital": {"eV": 2.17, "percent_on_the_guest": 0}}}}, "DD-RSH-CAM": {"moments_and_shares": "Hirshfeld's and Voronoi's, in our DFT code", "nearest_atoms_of_the_replaced_atom_Å": {"Se": [2.41, 2.43]}, "by_charge": {"+3": {"is_settled": false, "nearest_atoms_Å": {"Se": [2.52, 2.53, 2.54]}, "guest_off_its_site_Å": 2.35, "largest_move_of_a_host_atom_Å": 2.2, "the_cell's_moment_μB": 0, "highest_filled_orbital": {"eV": -0.17, "percent_on_the_guest": 0}, "lowest_empty_orbital": {"eV": 1.94, "percent_on_the_guest": 0}}, "+1": {"is_settled": false, "nearest_atoms_Å": {"Se": [2.39, 2.53, 2.59, 2.62]}, "guest_off_its_site_Å": 1.25, "largest_move_of_a_host_atom_Å": 0.97, "the_cell's_moment_μB": 0, "highest_filled_orbital": {"eV": -0.07, "percent_on_the_guest": 1}, "lowest_empty_orbital": {"eV": 2.17, "percent_on_the_guest": 1}}, "-1": {"is_settled": false, "nearest_atoms_Å": {"Se": [2.44, 2.44, 2.47, 2.73]}, "guest_off_its_site_Å": 0.55, "largest_move_of_a_host_atom_Å": 0.81, "the_cell's_moment_μB": 0, "highest_filled_orbital": {"eV": 0.0, "percent_on_the_guest": 2}, "lowest_empty_orbital": {"eV": 2.3, "percent_on_the_guest": 0}}}}}, "structure": {"host": {"relaxed_in": "r²SCAN+rVV10", "relaxed_by": "our DFT code", "cell": {"a": 4.322, "b": 9.996, "c": 12.807, "beta": 109.2}, "sites": [["As", "4e", 0.108, 0.1757, 0.4892], ["As", "4e", 0.3747, 0.1973, 0.7645], ["Se", "4e", 0.1281, 0.6193, 0.5974], ["Se", "4e", 0.3178, 0.0911, 0.3468], ["Se", "4e", 0.4401, 0.702, 0.3782]], "starting_structure": "a measured one from the Crystallography Open Database"}, "defect_in_r²SCAN+rVV10": {"supercell_vectors_Å": [[0.0, 9.996, 0.0], [0.104, 0.0, 12.094], [12.967, 0.0, 0.006]], "the_16_nearest_atoms_from_the_guest_by_charge_Å": {"+3": [["Se", -1.77, 1.09, 1.32], ["Se", 0.91, -2.11, 0.94], ["Se", -1.35, -0.98, -1.87], ["Se", 1.53, 1.94, -0.51], ["Se", 2.91, 1.24, 1.36], ["Se", 2.95, -0.86, -1.77], ["As", -2.0, -3.08, -0.77], ["As", -3.31, 1.94, -0.47], ["Se", 0.53, 3.91, 0.38], ["As", 2.5, -2.99, -0.74], ["As", -0.93, 3.19, 2.19], ["Se", -1.79, 2.91, -2.12], ["As", 0.34, -1.93, -3.52], ["Se", -3.35, -2.05, 0.96], ["Se", -1.3, -1.21, 3.65], ["Se", 0.49, 2.11, 3.85]], "+1": [["Se", 2.08, 0.05, -1.16], ["Se", -2.0, 0.82, -1.24], ["Se", -1.4, -1.08, 1.87], ["Se", 0.79, 1.66, 1.84], ["Se", 2.27, -0.13, 2.28], ["As", 0.94, -0.78, -3.07], ["As", -3.37, -0.25, 0.51], ["As", -1.08, 0.86, 3.32], ["Se", -1.4, -3.24, -0.85], ["Se", 0.75, 3.75, -1.45], ["Se", 0.33, 1.4, -3.85], ["Se", 2.78, -3.28, -0.73], ["Se", -3.76, 1.86, 1.56], ["As", -3.44, -0.54, -2.9], ["Se", 0.86, -4.36, 1.9], ["As", 0.13, -4.18, -2.52]], "-1": [["Se", 1.14, 0.52, -2.05], ["Se", 1.41, -1.27, 1.48], ["Se", -0.68, 2.08, 1.08], ["Se", -2.27, -1.08, 0.99], ["As", 2.04, 0.73, 2.54], ["As", -2.18, 0.86, 2.47], ["As", -0.24, -0.68, -3.56], ["Se", -3.13, 0.56, -2.09], ["Se", 1.53, -3.31, -1.57], ["Se", 3.54, 1.65, 0.8], ["As", 4.06, -0.46, -0.21], ["Se", -0.86, -0.39, 4.12], ["As", -4.3, -0.5, -0.27], ["Se", -0.66, 3.78, -2.23], ["Se", -0.45, -4.3, 1.16], ["Se", -2.81, -3.28, -1.61]]}}}, "notes": {"on all the methods": ["Charges from +3 to −1 were calculated, in a supercell of 60 atoms whose images lie 10.0 Å apart. There, at one mean-value k-point, away from Γ, VASP relaxed 94 defect structures with PBEsol, and then, with r²SCAN+rVV10, the best at each charge that the defect held. A relaxation stops, often at its first step in the second functional, once it is predicted to gain under 4 meV more in the first or 8 meV in the second (16 after its first step), and that gain is counted. One that runs out of steps may have up to 50 meV left. The size correction (after Kumagai and Oba) uses a static permittivity of 7.4 to 14.9 by axis. Of the structures in PBEsol, 52 began from random distortions on the reported site, at charges of +3, +2, +1, 0 and −1, and 24 of these came to no usable end. Where PBEsol left other forms near the best there, the lowest few were relaxed in r²SCAN+rVV10 too. Last, ten in PBEsol began from the best structure of a nearby charge. That stage found no clearly lower state that is counted. Since the first supercell's size can decide between close structures, one more of them, at a charge of +1, was relaxed in r²SCAN+rVV10 in a larger one too. No clearly lower state came of that. Each of two sites of As had its own search through the charges. The numbers here are for the site As2, on which the defect costs least in r²SCAN+rVV10, to within 0.05 eV, at a charge of +1.", "At a charge of +3 at least one starting structure didn't settle, or moved atoms too far out for this cell, and is left out.", "The levels on the other site are only for information, and are from r²SCAN+rVV10's energies in the first supercell, counted from HSE06's valence-band top. On As1 it costs 0.06 eV more in mid-gap, and has (+1/0) at 0.38 eV; (0/−1) at 0.39 eV.", "At a charge of +3 it has moved so far that it is really an interstitial beside a vacancy.", "This Zn has no valence electron left to give once the defect's charge is −1, so at +1 and +3 the further holes are on the host's atoms.", "Only the nearest neighbours are listed, so longer bonds may be left out.", "An element's sites are numbered in the order in which the structure lists them.", "Every value leaves out spin–orbit coupling, which in r²SCAN+rVV10 hardly changes the host's gap.", "The host was relaxed with its symmetry kept. On a coarser k-mesh that both codes took, VASP's gap with the supercell's PAW files differs from our DFT code's in HSE06 by −0.006 eV (−0.3%), and in DD-RSH-CAM by +0.011 eV (+0.5%).", "DD-RSH-CAM's share of exact exchange comes from the electronic permittivity in r²SCAN, and wasn't made self-consistent. Fitted to the screening in the random-phase approximation on r²SCAN's bands, its inverse range is 1.20 Å⁻¹.", "The search can still miss a lower structure. In 91 settled defects of a random sample, twelve further random starting structures at each charge that they held lowered the least energy at some Fermi level by over 0.1 eV in 11, in r²SCAN's first supercell. The median of those falls was 0.4 eV (17% of the gap), and the largest 1.9 eV. Counting unstable charges too, 27 of 424 states fell by over 0.1 eV. This record's values include no such further random structures.", "To scale any error here, 0.1 eV is 5% of this crystal's gap in HSE06. The tests and other runs of ours that the methods' notes cite mostly used earlier builds of the programs."], "on r²SCAN+rVV10": ["Aligned by the mean electrostatic potential, HSE06's valence-band top lies 0.25 eV below r²SCAN+rVV10's, and its conduction-band bottom 0.26 eV above r²SCAN+rVV10's, whose gap is 1.48 eV with the supercell's settings. Unless it is said below, a deep level stays put while those edges move, so its depth changes by that edge's shift.", "With r²SCAN+rVV10, VASP also relaxed the states that are stable or nearly so in a larger supercell, of 120 atoms whose images lie 15.7 Å apart, and corrected them likewise. That changed their energies by +0.06 eV at +3, +0.01 eV at +1, −0.02 eV at 0, −0.01 eV at 0 with the hole trapped and −0.04 eV at −1. In that cell they and the perfect crystal were last relaxed with four k-points in place of one, which by itself changed their energies by up to 0.04 eV, except that a state with a trapped or a widely spread carrier kept one, and takes that change from a state without it. The results include those changes, while the structures and the relaxation that follows a capture are the first cell's. Any other charge takes the change of the nearest one that was repeated without a trapped carrier. Counting from the valence-band top, the first cell alone gave (+3/+1) unsettled at 0.21 eV; (+1/−1) at 0.47 eV.", "The level (+3/+1) is where those two charges cross, but the charge +2 may be stable between them, since no state was found that holds its electron, but with a calculated band mass of 0.71 free-electron masses that would be bound too tightly for a hydrogen-like model. The charge of +1 may not be stable at all, since the state at a charge of +2 may lie lower. The level (+1/−1) takes more than one electron at once, but there the charge 0 lies 0.05 eV higher with its hole self-trapped (and its self-interaction taken out), so near that a negative U isn't shown.", "At a charge of −1, it has 4 Se at 2.40 to 2.70 Å, where As had 3 Se at 2.41 to 2.44 Å, and lies 0.6 Å off the site, and one Se atom has moved 0.9 Å towards the defect's site. At a charge of +1, it has 4 Se at 2.38 to 2.60 Å, where As had 3 Se at 2.41 to 2.44 Å (of which 1 Se is now 3.22 Å away), and lies 1.2 Å off the site, and 2 Se atoms have moved 0.8 to 1.0 Å off their sites, and two Se have formed a bond of 2.36 Å. At a charge of +3, it has 4 Se at 2.46 to 2.52 Å, where As had 3 Se at 2.41 to 2.44 Å (of which 2 Se are now 3.45 to 3.96 Å away), and lies 2.3 Å off the site, and one Se atom has moved 2.2 Å towards the defect's site, and two Se have formed a bond of 2.37 Å.", "The following capture's numbers are only for information, and aren't settled, since one of its two states is never stable. At a charge of 0 the defect can capture an electron from the conduction-band bottom, which frees 1.60 eV. The atoms then move, by 4.9 amu^½ Å in mass-weighted distance, and give 0.19 eV to phonons, so the emission peaks at 1.41 eV. Of that relaxation, 0.04 eV is the correction for the cell's size, mostly for the ions' polarisation beyond it. The motion and its forces are only those within the cell. By the forces that set off that motion, the phonons' mean energy is 19 meV, and so the Huang–Rhys factor is 10. That makes the band 0.14 eV wide at half its height in the cold, and 0.24 eV at 300 K. The two states' parabolas cross 2.6 eV up, which is the classical barrier to capture without light. Any error in HSE06's gap passes into these energies. This capture is at the level (0/−1), 0.40 eV above the valence-band top and 1.60 eV below the conduction-band bottom. That isn't among the levels above, since the state at a charge of 0 misses being stable by 0.05 eV where it comes nearest. In that state the hole traps itself. It is shared by two Se, which close from 3.97 to 3.63 Å and hold 35% and 22% of its orbital.", "These further numbers aren't settled. A state at a charge of +2 isn't counted, since this method can't put a further, loosely held hole on the same footing as the trapped first one. If it is counted, then by r²SCAN+rVV10's own states, at +3, +2, +1, 0 and −1, without the trapped one, the metastable (+3/+2) lies 0.45 eV above the valence-band top.", "With the Fermi level at the valence-band top, the formation energy is 1.54 eV at a charge of 0. By these runs that charge is never stable.", "With the Fermi level less than 0.05 eV below the conduction-band bottom its energy is below zero, so it would form until it had pushed the Fermi level back.", "The level (+3/+1) lies inside r²SCAN's own valence band, and would leave the gap if it moved with that edge to HSE06's.", "The chemical potentials rest on energies at 0 K in r²SCAN+rVV10, by our DFT code, of the elements, the host and any competing phases, each relaxed within its symmetry and searched for lower magnetic states in small cells. Those phases were picked from lists of known and predicted crystals by earlier calculations and learned potentials' estimates, so one may have been missed. Unmeasured cells that seem to be only the host with a little of the guest weren't counted."], "on HSE06": ["Our DFT code then relaxed the perfect cell and six of the defect's structures in HSE06, on the same lattice but without dispersion forces. The perfect cell's atoms moved by up to 0.03 Å, which gained 0.11 eV, and the defect's structures were given the same moves beforehand. The valence-band top and the gap of 2.04 eV are HSE06's by our DFT code for the crystal's own cell, whose atoms were relaxed likewise, but on a k-mesh and with its symmetry kept. That widened the gap by 0.04 eV.", "At each structure's end our DFT code searched for a lower electronic state, with the net spin free. The atoms were held in that search, so it can miss a state that is lower only once they have moved. For the states that count it found none more than 0.03 eV lower.", "With r²SCAN+rVV10, VASP also relaxed the states that are stable or nearly so in a larger supercell, of 120 atoms whose images lie 15.7 Å apart, and corrected them likewise. That changed their energies by +0.06 eV at +3, +0.01 eV at +1, −0.01 eV at 0 and −0.04 eV at −1. In that cell they and the perfect crystal were last relaxed with four k-points in place of one, which by itself changed their energies by up to 0.04 eV, except that a state with a trapped or a widely spread carrier kept one, and takes that change from a state without it. HSE06 wasn't run in that cell, and its energies at those charges are given the same changes. Any other charge takes the change of the nearest one that was repeated without a trapped carrier. Where its own hole is spread and not trapped, that state takes the change of the one without it.", "As the Fermi level rises through the gap, the defect's charge seems to go from +3 to +1, then −1. (+3/+1) isn't settled: at a charge of +2, no state was found that holds its electron, but with a calculated band mass of 0.71 free-electron masses that would be bound too tightly for a hydrogen-like model. Whatever that state's energy, the charges +3 and +1 cross 0.18 eV above the valence-band top and 1.85 eV below the conduction-band bottom. The charge of +1 may not be stable at all, since the state at a charge of +2 may lie lower. (+1/−1) lies 0.58 eV above the valence-band top and 1.45 eV below the conduction-band bottom. It takes more than one electron at once (negative U), and there the charge 0 lies 0.27 eV higher.", "Counting from the valence-band top, the study from r²SCAN+rVV10's energies, in HSE06's gap of 2.00 eV on r²SCAN's structure, has (+3/+1) unsettled at 0.19 eV; (+1/−1) at 0.45 eV.", "At a charge of −1, it has 4 Se at 2.41 to 2.72 Å, where As had 3 Se at 2.40 to 2.43 Å, and lies 0.6 Å off the site, and one Se atom has moved 0.8 Å towards the defect's site. At a charge of +1, it has 4 Se at 2.37 to 2.61 Å, where As had 3 Se at 2.40 to 2.43 Å (of which 1 Se is now 3.23 Å away), and lies 1.3 Å off the site, and 2 Se atoms have moved 0.8 to 1.0 Å off their sites, and two Se have formed a bond of 2.35 Å. At a charge of +3, it has 4 Se at 2.48 to 2.52 Å, where As had 3 Se at 2.40 to 2.43 Å (of which 2 Se are now 3.46 to 3.91 Å away), and lies 2.3 Å off the site, and one Se atom has moved 2.2 Å towards the defect's site, and two Se have formed a bond of 2.35 Å.", "The defect's own relaxation in HSE06 gained 0.04 eV at +3, 0.03 eV at +1, 0.02 eV at 0 and 0.02 eV at −1.", "The following capture's numbers are only for information, and aren't settled, since one of its two states isn't counted as stable. At a charge of 0 the defect can capture an electron from the conduction-band bottom, which frees 1.73 eV. The atoms then move, by 4.9 amu^½ Å in mass-weighted distance, and give 0.23 eV to phonons, so the emission peaks at 1.49 eV. Of that relaxation, 0.04 eV is the correction for the cell's size, mostly for the ions' polarisation beyond it. The motion and its forces are only those within the cell. By the forces that set off that motion, the phonons' mean energy is 20 meV, and so the Huang–Rhys factor is 12. That makes the band 0.16 eV wide at half its height in the cold, and 0.27 eV at 300 K. The two states' parabolas cross 2.4 eV up, which is the classical barrier to capture without light. Any error in HSE06's gap passes into these energies. This capture is at the level (0/−1), 0.31 eV above the valence-band top and 1.73 eV below the conduction-band bottom. That isn't among the levels above, since the state at a charge of 0 misses being stable by 0.27 eV where it comes nearest. In that state, with one unpaired electron and 66% of the atoms' spin on two Se, it has 4 Se at 2.41 to 2.59 Å, where As had 3 Se at 2.40 to 2.43 Å, and lies 0.5 Å off the site, and 2 Se atoms have moved 0.6 to 0.7 Å off their sites.", "These further numbers aren't settled. A state at a charge of +2 isn't counted, since a carrier is held only weakly or loosely, and a distortion that wasn't calculated might trap it. If it is counted, then by HSE06's own states, at +3, +2, +1, 0 and −1, the metastable (+3/+2) lies 0.47 eV above the valence-band top, and the uncounted state at a charge of +2 misses being stable by 0.28 eV."], "on DD-RSH-CAM": ["Our DFT code then relaxed the perfect cell and six of the defect's structures in DD-RSH-CAM, on the same lattice but without dispersion forces. The perfect cell's atoms moved by up to 0.03 Å, which gained 0.12 eV, and the defect's structures were given the same moves beforehand. The valence-band top and the gap of 2.16 eV are DD-RSH-CAM's by our DFT code for the crystal's own cell, whose atoms were relaxed likewise, but on a k-mesh and with its symmetry kept. That widened the gap by 0.04 eV. DD-RSH-CAM's share of exact exchange falls from 100% at short range to 11% at long range, which is the inverse of the crystal's electronic permittivity, and is half way between at 0.4 Å.", "At each structure's end our DFT code searched for a lower electronic state, with the net spin free. The atoms were held in that search, so it can miss a state that is lower only once they have moved. For the states that count it found none more than 0.03 eV lower.", "With r²SCAN+rVV10, VASP also relaxed the states that are stable or nearly so in a larger supercell, of 120 atoms whose images lie 15.7 Å apart, and corrected them likewise. That changed their energies by +0.06 eV at +3, +0.01 eV at +1, −0.01 eV at 0 and −0.04 eV at −1. In that cell they and the perfect crystal were last relaxed with four k-points in place of one, which by itself changed their energies by up to 0.04 eV, except that a state with a trapped or a widely spread carrier kept one, and takes that change from a state without it. DD-RSH-CAM wasn't run in that cell, and its energies at those charges are given the same changes. Any other charge takes the change of the nearest one that was repeated without a trapped carrier. Where its own hole is spread and not trapped, that state takes the change of the one without it.", "As the Fermi level rises through the gap, the defect's charge seems to go from +3 to +1, then −1. (+3/+1) isn't settled: at a charge of +2, no state was found that holds its electron, but with a calculated band mass of 0.71 free-electron masses that would be bound too tightly for a hydrogen-like model. Whatever that state's energy, the charges +3 and +1 cross 0.26 eV above the valence-band top and 1.90 eV below the conduction-band bottom. The charge of +1 may not be stable at all, since the state at a charge of +2 may lie lower. (+1/−1) lies 0.65 eV above the valence-band top and 1.50 eV below the conduction-band bottom. It takes more than one electron at once (negative U), and there the charge 0 lies 0.27 eV higher.", "Counting from the valence-band top, the study from r²SCAN+rVV10's energies, in HSE06's gap of 2.0 eV, has (+3/+1) unsettled at 0.19 eV; (+1/−1) at 0.45 eV. That puts (+1/−1) 1.55 eV below HSE06's conduction-band bottom.", "At a charge of −1, it has 4 Se at 2.44 to 2.73 Å, where As had 3 Se at 2.40 to 2.43 Å, and lies 0.5 Å off the site, and one Se atom has moved 0.8 Å towards the defect's site. At a charge of +1, it has 4 Se at 2.39 to 2.62 Å, where As had 3 Se at 2.40 to 2.43 Å (of which 1 Se is now 3.23 Å away), and lies 1.3 Å off the site, and 2 Se atoms have moved 0.8 to 1.0 Å off their sites, and two Se have formed a bond of 2.34 Å. At a charge of +3, it has 4 Se at 2.50 to 2.54 Å, where As had 3 Se at 2.40 to 2.43 Å (of which 2 Se are now 3.45 to 3.93 Å away), and lies 2.3 Å off the site, and one Se atom has moved 2.2 Å towards the defect's site, and two Se have formed a bond of 2.34 Å.", "The defect's own relaxation in DD-RSH-CAM gained 0.05 eV at +3, 0.04 eV at +1, 0.04 eV at 0 and 0.03 eV at −1.", "The following capture's numbers are only for information, and aren't settled, since one of its two states isn't counted as stable. At a charge of 0 the defect can capture an electron from the conduction-band bottom, which frees 1.77 eV. The atoms then move, by 5.0 amu^½ Å in mass-weighted distance, and give 0.23 eV to phonons, so the emission peaks at 1.54 eV. Of that relaxation, 0.04 eV is the correction for the cell's size, mostly for the ions' polarisation beyond it. The motion and its forces are only those within the cell. By the forces that set off that motion, the phonons' mean energy is 20 meV, and so the Huang–Rhys factor is 12. That makes the band 0.16 eV wide at half its height in the cold, and 0.27 eV at 300 K. The two states' parabolas cross 2.5 eV up, which is the classical barrier to capture without light. Any error in DD-RSH-CAM's gap passes into these energies. This capture is at the level (0/−1), 0.38 eV above the valence-band top and 1.77 eV below the conduction-band bottom. That isn't among the levels above, since the state at a charge of 0 misses being stable by 0.27 eV where it comes nearest. In that state, with one unpaired electron and 65% of the atoms' spin on two Se, it has 4 Se at 2.43 to 2.61 Å, where As had 3 Se at 2.40 to 2.43 Å, and lies 0.5 Å off the site.", "These further numbers aren't settled. A state at a charge of +2 isn't counted, since a carrier is held only weakly or loosely, and a distortion that wasn't calculated might trap it. If it is counted, then by DD-RSH-CAM's own states, at +3, +2, +1, 0 and −1, the metastable (+3/+2) lies 0.52 eV above the valence-band top, and the uncounted state at a charge of +2 misses being stable by 0.26 eV."]}, "run_times": ["HSE06 single point, with a search for lower states, in our DFT code, 2 runs (60 atoms): 273 to 377 s each on 8 vCPUs (Intel Xeon).", "HSE06 relaxation, with a search for lower states, in our DFT code, 7 runs (60 atoms): 437 to 2,081 s each on 8 vCPUs (AMD EPYC, Intel Xeon).", "HSE06 band edges of the host in our DFT code (20 atoms): 18 s on 16 vCPUs (AMD EPYC).", "HSE06 relaxation of the host's own cell in our DFT code (20 atoms): 133 s on 8 vCPUs (Intel Xeon).", "HSE06 band edges of the host in our DFT code (20 atoms): 52 s on 8 vCPUs (AMD EPYC).", "DD-RSH-CAM single point, with a search for lower states, in our DFT code, 2 runs (60 atoms): 169 to 477 s each on 8 vCPUs (AMD EPYC, Intel Xeon).", "DD-RSH-CAM relaxation, with a search for lower states, in our DFT code, 7 runs (60 atoms): 642 to 3,027 s each on 8 vCPUs (AMD EPYC, Intel Xeon).", "DD-RSH-CAM band edges of the host in our DFT code (20 atoms): 24 s on 16 vCPUs (AMD EPYC).", "DD-RSH-CAM relaxation of the host's own cell in our DFT code (20 atoms): 84 s on 8 vCPUs (AMD EPYC).", "DD-RSH-CAM band edges of the host in our DFT code (20 atoms): 127 s on 8 vCPUs (Intel Xeon).", "HSE06 single point of a reference in our DFT code, 2 runs (2 atoms): 15 to 28 s each on 8 vCPUs (AMD EPYC).", "r²SCAN+rVV10 single point, with a search for lower states, in our DFT code, 4 runs (60 atoms): 71 to 102 s each on 8 vCPUs (AMD EPYC, Intel Xeon).", "r²SCAN+rVV10 single point of a reference in our DFT code, 2 runs (2 atoms): 4 to 7 s each on 8 vCPUs (AMD EPYC, Intel Xeon)."]}